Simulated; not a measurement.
{"formula": "CsCoF3", "space_group": "C2/m", "property": "relaxed structure and formation energy", "method": {"name": "r²SCAN+U (U = 2.3 eV on Co)", "program": "dft", "known_error": "On oxides and halides with a U in our tests, it missed measured formation enthalpies by 0.03 eV per atom and volumes by 1% on average. Its competing phases and elements may have used any of our builds. Put on one zero, their energies agreed within 0.13 meV per atom in nine of ten, but about one magnetic run in fifty ended in another state."}, "notes": ["A learned potential took the relaxation's first steps, and DFT finished it. No distortion of lower symmetry was looked for, except any that an order of spins or orbitals brings, so the crystal may be unstable against one.", "The hull is built from a list of measured and predicted phases of these elements, in the same method. Most of those were relaxed by a learned potential and then loosely by DFT, which in a few left the potential's cell as it was.", "The energies of the metals with a U, and of O₂, F₂ and Cl₂, each have a shift that is fitted to measured formation enthalpies.", "In our tests on fluorides of Cr and Co, the method favoured the metal's higher valence by about 0.2 eV per metal atom, which bears on the energy above the hull.", "A label such as Cs1 counts that element's sites, in the structure's order.", "The formation energy is relative to bcc Cs, Co's fitted energy and F₂'s fitted energy.", "Its gap is called direct or indirect in the zone of the magnetic cell, which is twice as large as the crystal's primitive cell and folds its bands.", "In our tests on five chlorides and bromides, the gap in r²SCAN with a U was up to 1.5 eV too narrow. We have tested no fluoride, whose gap may be several eV too narrow.", "r²SCAN+U can choose the wrong magnetic order, or give one to a crystal that really has none.", "With a U, an order of the d orbitals can distort a crystal far more than it really does."], "caution": "Some of these results are doubtful; see the notes after them.", "structure": {"cell": {"a": 10.745, "b": 6.199, "c": 8.303, "beta": 115.33}, "sites": [["Cs", "2a", 0, 0, 0], ["Cs", "4i", 0.2129, 0, 0.64], ["Co", "2d", 0, 0.5, 0.5], ["Co", "4i", 0.3774, 0, 0.1335], ["F", "2b", 0, 0.5, 0], ["F", "4e", 0.25, 0.25, 0], ["F", "4i", 0.2964, 0, 0.3203], ["F", "8j", 0.0114, 0.2841, 0.3215]], "relaxed_in": "r²SCAN+U (U = 2.3 eV on Co)", "before_relaxation": {"source": "a measured one from the Crystallography Open Database", "space_group": "R-3m", "cell": {"a": 6.194, "c": 22.61}, "sites": [["Cs", "3a", 0, 0, 0], ["Cs", "6c", 0, 0, 0.2192], ["Co", "3b", 0, 0, 0.5], ["Co", "6c", 0, 0, 0.3776], ["F", "9e", 0.5, 0, 0], ["F", "18h", 0.142, 0.858, 0.5616]]}}, "values": {"formation_energy_eV_per_atom": -2.651, "energy_above_hull_meV_per_atom": 0, "band_gap_eV": 3.79, "gap_is_direct": true, "least_direct_gap_eV": 3.79, "density_g_per_cm3": 4.96, "volume_Å3_per_atom": 16.66, "magnetic_order": "antiferromagnetic", "kind_of_order_is_decided_in_this_method": true, "net_moment_μB_per_formula_unit": 0.0, "dimensions_of_bonding": 3, "is_polar": false, "nearest_neighbours_Å": {"Co–F": 2.04, "Cs–F": 3.1}, "neighbours": {"Cs1": "12 F (6 at 3.10 and 6 at 3.16 Å) [CsF₁₂ cuboctahedron]", "Cs2": "12 F at 3.11 to 3.25 Å [CsF₁₂ anticuboctahedron]", "Co1": "6 F (4 at 2.04 and 2 at 2.05 Å) [CoF₆ octahedron, angles 81 to 99°]", "Co2": "6 F (3 at 2.05, 1 at 2.08 and 2 at 2.09 Å) [CoF₆ octahedron, angles 79 to 98°]", "F1 and F2": "2 Co at 2.05 Å (180° apart) and 4 Cs at 3.10 to 3.25 Å", "F3 and F4": "2 Co at 2.04 to 2.09 Å (83° apart) and 4 Cs at 3.11 to 3.16 Å"}, "shortest_distances_of_other_pairs_Å": {"Co–Co": 2.75, "Cs–Co": 3.7}, "lowest_mixture_of_other_formulas": [{"formula": "Cs4Co3F10", "space_group": "Cmce", "share_of_atoms": 0.85, "formation_energy_eV_per_atom": -2.691, "structure_is_from": "the Materials Project"}, {"formula": "CoF2", "space_group": "P4_2/mnm", "share_of_atoms": 0.15, "formation_energy_eV_per_atom": -2.363, "structure_is_from": "the Materials Project"}], "energy_above_that_mixture_meV_per_atom": -10}, "measured": ["Measured at an unlisted temperature, in space group R-3m: a = 6.194 Å and c = 22.610 Å (Babel, Zeitschrift für anorganische und allgemeine Chemie 369, 117, 1969; COD 1527098). The relaxed volume is 0.2% smaller. The relaxed crystal is less symmetric than the measured one: its cell's shape differs by strains of up to 0.4%, and its atoms are displaced by up to 0.13 Å.", "Measured on CsCoF3 (R-3m): volume 16.69 Å³/atom (diffraction)."], "notes_on_the_results": {"notes": ["The crystal's structure is within 0.1 Å of space group R-3m.", "The crystal's relaxation began in space group R-3m with 15 atoms in the primitive cell, and didn't keep that symmetry.", "Through its 6 F, Co1 shares faces with 2 Co. Through its 6 F, Co2 shares a face with 1 Co, and corners with 3 Co (Co–F–Co 180°). That count leaves out Cs.", "Another structure of this formula, one built by analogy with a form of CsNiF₃, in space group P6_3/mmc, lies 18 meV per atom above the crystal.", "Occupations of the d shells' natural orbitals, out of 1 for each spin, with U = 2.3 eV on Co: Co1, majority 1.00 × 5 and minority 1.00, 0.99, 0.10 × 2, 0.03; Co2, majority 1.00 × 5 and minority 1.00 × 2, 0.09 × 2, 0.04.", "The electrons with a U may settle in several states, and this is the lowest that a search found in this cell. The orbitals with a U have less symmetry than the starting structure, and the atoms were free to follow."]}, "run_times": {"relaxation_and_ground_state": ["r²SCAN+U single point (15 atoms, 49 k-points, spin-polarised): 38 s on 4 vCPUs (AMD EPYC).", "r²SCAN+U search for the lowest filling of the orbitals, 3 runs (spin-polarised, light settings): from 48 s (30 atoms, 9 k-points) to 5.5 min (15 atoms, 16 k-points) on 4 vCPUs (AMD EPYC), summing to 12 min.", "r²SCAN+U single point, 17 runs: from 11 s (15 atoms, 45 k-points, light settings) to 33 s (15 atoms, 49 k-points, spin-polarised) on 4 vCPUs (AMD EPYC), summing to 6.0 min.", "r²SCAN+U single point, 11 runs (30 atoms, 24 k-points, spin-polarised, light settings): 8 to 19 s each on 16 vCPUs, summing to 2.4 min.", "r²SCAN+U relaxation, 6 runs (spin-polarised): from 12 s (15 atoms, 45 k-points, 4 steps) to 39 s (30 atoms, 72 k-points, 5 steps) on 16 vCPUs (AMD EPYC), summing to 2.1 min.", "r²SCAN+U single point with band energies, 2 runs (30 atoms, 72 k-points, spin-polarised): 37 s (bands at 10 k-points) and 56 s (bands at 40 k-points) on 16 vCPUs.", "Together these used 2.8 vCPU-hours."]}}